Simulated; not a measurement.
{"material": "amorphous Ge₅Se₄₈Te₄₇", "nominal_atomic_percent": {"Ge": 5.0, "Se": 48.0, "Te": 47.0}, "how_its_cells_were_made": "A learned potential (a NEP) cooled 6 melts of about 100 atoms (starting temperature 1200 K) at 0.7 K/ps, under 0.3 GPa, and another, PET-MAD, annealed them. VASP, in r²SCAN+rVV10 without spin, then relaxed each glass's atoms and volume at 0 K. The melts were cooled under a load, which was chosen to bring six trial glasses near their measured densities. So fast a quench leaves more disorder than a real glass has, and the composition may really crystallise or unmix.", "cell": "Number 6 of 6. One cell's values scatter about the glass's.", "atoms_in_the_cell": {"Ge": 5, "Se": 48, "Te": 47}, "structure": {"method": "A learned potential's quench, last relaxed in r²SCAN+rVV10 by our DFT code.", "cubic_cell_side_angstrom": 14.943, "positions_angstrom": {"Ge": [[10.04, 3.86, 8.59], [9.87, 13.49, 9.51], [2.74, 4.71, 4.88], [0.85, 7.63, 3.67], [12.87, 13.41, 10.43]], "Se": [[8.69, 2.18, 7.53], [0.62, 2.36, 13.39], [3.56, 7.67, 13.2], [5.04, 13.69, 0.8], [11.92, 8.94, 1.03], [5.48, 2.04, 5.26], [4.71, 9.01, 6.68], [14.24, 0.63, 3.1], [13.94, 14.65, 12.16], [10.34, 3.09, 10.85], [2.84, 8.94, 3.35], [0.44, 6.35, 1.72], [4.12, 7.23, 2.38], [4.36, 0.54, 2.09], [2.94, 14.43, 3.81], [1.95, 2.71, 3.91], [6.37, 11.11, 9.54], [12.88, 7.03, 12.97], [14.08, 9.23, 4.14], [3.64, 4.01, 6.99], [4.74, 5.83, 4.15], [10.97, 12.14, 11.18], [12.14, 4.06, 7.55], [0.89, 12.22, 2.57], [11.72, 14.81, 8.84], [9.83, 9.06, 9.59], [12.18, 9.41, 9.5], [3.26, 0.12, 7.51], [13.95, 13.11, 13.98], [8.49, 0.15, 10.57], [9.77, 5.5, 4.56], [9.98, 12.1, 5.79], [5.81, 9.9, 0.51], [10.6, 9.8, 5.9], [11.41, 2.24, 4.83], [8.69, 12.17, 7.85], [14.4, 10.31, 2.08], [9.34, 6.98, 10.5], [13.38, 13.38, 5.69], [6.67, 3.2, 11.03], [7.74, 4.52, 1.04], [9.19, 10.13, 2.17], [8.2, 12.6, 14.8], [2.54, 11.08, 13.76], [2.81, 12.65, 10.63], [12.99, 11.64, 7.27], [8.62, 5.79, 8.58], [0.95, 6.17, 5.54]], "Te": [[3.35, 5.38, 11.93], [7.47, 3.62, 5.74], [13.15, 7.89, 7.69], [13.37, 5.6, 9.31], [2.37, 9.32, 7.64], [13.34, 3.73, 13.5], [5.22, 1.71, 9.44], [5.73, 5.46, 10.42], [14.68, 12.06, 9.15], [0.82, 0.99, 7.32], [3.44, 10.12, 11.61], [6.28, 13.87, 11.06], [2.62, 6.96, 9.33], [2.86, 2.16, 10.86], [5.11, 2.61, 14.37], [7.99, 13.79, 4.06], [11.0, 6.57, 0.97], [11.35, 13.6, 2.11], [3.17, 12.55, 8.11], [10.78, 12.8, 14.48], [3.49, 0.75, 13.17], [12.89, 2.79, 10.92], [7.33, 11.49, 12.04], [9.27, 3.84, 13.98], [8.42, 8.57, 5.7], [14.0, 2.73, 4.52], [13.17, 5.1, 2.42], [8.86, 7.46, 3.02], [12.29, 1.13, 1.21], [7.32, 0.14, 14.88], [3.21, 4.31, 0.65], [10.04, 1.15, 14.07], [1.37, 3.61, 8.11], [14.9, 10.73, 13.53], [6.33, 8.69, 8.62], [6.17, 5.98, 14.51], [6.91, 1.3, 3.21], [6.81, 10.09, 2.93], [1.24, 2.49, 1.06], [0.35, 7.93, 10.57], [4.13, 12.23, 4.28], [11.78, 9.29, 13.41], [0.77, 12.53, 5.09], [10.45, 3.58, 2.9], [0.61, 7.36, 13.31], [6.1, 13.1, 5.97], [7.48, 8.4, 14.35]]}}, "density": {"method": "The volume that VASP's r²SCAN+rVV10 gave after the learned potential's quench.", "known_error": "It was about 4% under the measured density in 32 chalcogenide glasses and films.", "g_per_cm3": 5.05}, "thermal_conductivity": {"method": "Calculated by the harmonic theory of Allen and Feldman, in r²SCAN+rVV10 without spin, by our plane-wave PAW DFT code. That relaxed the cell's atoms again at its volume, to 0.003 eV/Å, and found its force constants by perturbation theory, at 300 eV and Γ. They were interpolated to 4×4×4 wavevectors. The long-ranged forces of the Born charges are left out in this cell, where the filled and empty levels at that k-point, which may be a defect's, lie within 0.5 eV, and the levels there are smeared by 0.05 eV. A mode's diffusivity sums its couplings to the others by the heat flux, and we gave that sum's delta function a Gaussian's standard deviation of 0.29 meV, which is four spacings of the lower half of the modes. The modes have Bose–Einstein statistics, and the structure is frozen at every temperature. Anharmonicity, the long free paths of sound waves, any electrons' heat and a film's interfaces are left out.", "known_error": "It usually reads low, and it failed its check on changes. For about 35 chalcogenide glasses and films at room temperature, it gave a median of about 0.75 of the measured value, and 0.6 to 1.15 for eight in ten. Most bulk selenides read about 0.7, as did Ge₂Sb₂Te₅, the best-measured film, while one laboratory's films and two Te-rich glasses mostly read high. It followed the changes among bulk Ge–Ga–Se glasses, but among like tellurides it did worse than assuming none. Other temperatures are unchecked, and many such glasses soften or crystallise below 600 K.", "cautions": ["Some of these results are doubtful; see the notes after them."], "at_300_k_w_per_m_k": 0.125, "along_x_y_and_z_at_300_k_w_per_m_k": [0.13, 0.133, 0.114], "by_temperature_w_per_m_k": {"100 K": 0.119, "150 K": 0.123, "200 K": 0.124, "250 K": 0.125, "300 K": 0.125, "400 K": 0.126, "500 K": 0.126, "600 K": 0.126}, "notes_on_the_results": {"cautions": ["In this cell, some interpolated modes away from Γ are imaginary, and are left out."]}}, "run_times": ["r²SCAN+rVV10 relaxation, perturbation theory and Allen–Feldman sums in our DFT code (100 atoms): 3,274 s on 16 vCPUs (AMD EPYC)."]}